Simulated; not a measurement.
{"formula": "Sr2Au7Ge", "space_group": "P-4m2", "property": "Mössbauer parameters", "of": {"nucleus": "197Au"}, "method": {"name": "r²SCAN", "program": "dft", "known_error": "Those of linear gold(I) were 11 to 38% too small, and those of square-planar gold(III) up to 1.9 mm/s off, most of all where the measured one is near zero."}, "notes": ["Spin–orbit coupling is left out, which can move the gradients at and beside Au. In our tests it moved some heavy elements' by next to nothing, and Bi's in Bi₂Se₃ by over half.", "The line was fitted to shifts from −1.47 to +2.45 mm/s, so one outside that range may be further off."], "caution": "Some of these results are doubtful; see the notes after them.", "values": {"sites": {"Au1": {"isomer_shift_mm_per_s": null, "quadrupole_splitting_mm_per_s": 1.19, "Vzz_1e21_V_per_m2": 11.2, "asymmetry": 0, "Vzz_axis": "along c"}, "Au2": {"isomer_shift_mm_per_s": null, "quadrupole_splitting_mm_per_s": 1.12, "Vzz_1e21_V_per_m2": 10.6, "asymmetry": 0, "Vzz_axis": "along c"}, "Au3": {"isomer_shift_mm_per_s": null, "quadrupole_splitting_mm_per_s": 0.11, "Vzz_1e21_V_per_m2": 1.06, "asymmetry": 0, "Vzz_axis": "along c"}, "Au4": {"isomer_shift_mm_per_s": null, "quadrupole_splitting_mm_per_s": -2.88, "Vzz_1e21_V_per_m2": -26.9, "asymmetry": 0.21, "Vzz_axis": "along c (towards a neighbouring Au)"}, "Au5": {"isomer_shift_mm_per_s": null, "quadrupole_splitting_mm_per_s": -3.13, "Vzz_1e21_V_per_m2": -29.6, "asymmetry": 0.0, "Vzz_axis": "along c (towards a neighbouring Au)"}}}, "structure": {"cell": {"a": 4.212, "c": 12.646}, "sites": [["Sr", "2g", 0, 0.5, 0.25], ["Au", "1a", 0, 0, 0], ["Au", "1b", 0.5, 0.5, 0], ["Au", "1c", 0.5, 0.5, 0.5], ["Au", "2g", 0, 0.5, 0.6411], ["Au", "2g", 0, 0.5, 0.8526], ["Ge", "1d", 0, 0, 0.5]], "relaxed_in": "r²SCAN", "starting_structure": "a calculated one from the Alexandria database"}, "ground_state": {"method": "r²SCAN", "program": "dft", "energy_above_hull_meV_per_atom": 94, "magnetic_order": "none"}, "notes_on_the_results": {"notes": ["The parameters are for atoms at rest. Velocities are for the γ ray of 77.3 keV. The splitting has the sign of eQVzz, for the ground level's tabulated quadrupole moment Q of +547 mb (Stone, IAEA, INDC(NDS)-0833, 2021). A site's number counts its element's sites in the structure's order.", "At Au1 the isomer shift comes out as +1.39 mm/s.", "At Au2 the isomer shift comes out as +1.15 mm/s.", "At Au3 the isomer shift comes out as +1.94 mm/s.", "At Au3, a coarser mesh of k-points changes the quadrupole splitting by 0.02 mm/s.", "At Au4 the isomer shift comes out as +3.52 mm/s.", "At Au5 the isomer shift comes out as +3.98 mm/s.", "By Löwdin's projections in the DFT code, Au1's d orbitals hold 9.77 electrons, and dxy + dx²−y² − (dxz + dyz)/2 − dz² is 0.00, with z along the axis of Vzz; Au4's d orbitals hold 9.67 electrons, and dxy + dx²−y² − (dxz + dyz)/2 − dz² is +0.02, with z along the axis of Vzz; Au5's d orbitals hold 9.72 electrons, and dxy + dx²−y² − (dxz + dyz)/2 − dz² is +0.03, with z along the axis of Vzz. These counts move charge from anions to cations, so they compare only between sites with like neighbours, and to about 0.03 electron. A positive imbalance makes Vzz more positive, but uneven p orbitals, which aren't counted, often outweigh it.", "The isomer shift is against a source in Pt, from the density at the nucleus by a straight line that is fitted to the measured shifts of 12 sites. It misses those by nearly a fifth of their range, so the shift isn't given as a value."]}, "run_times": {"this_property": ["r²SCAN single point with electric field gradients (10 atoms, 1,800 k-points): 3.6 min on 4 vCPUs (Intel Xeon).", "r²SCAN single point with electric field gradients on a coarser k-mesh as a check (10 atoms, 864 k-points): 2.4 min on 4 vCPUs (Intel Xeon).", "r²SCAN single point (10 atoms, 392 k-points): 64 s on 4 vCPUs (Intel Xeon).", "Together these used 28 vCPU-minutes."]}}